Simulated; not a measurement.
{"formula": "Na2MnGeF6", "space_group": "R3", "property": "band gap", "method": {"name": "HSE06, without phonons or spin–orbit coupling", "program": "dft"}, "notes": ["The least direct gap is taken within one spin.", "HSE06's band edges were sought on its k-mesh, at points where the ground state's bands lie at or near their edges, and where its own levels pointed to a narrower gap. So a place that symmetry doesn't fix is usually taken from those bands, and is only rough.", "Excitations within a partly filled d shell can absorb light far below this gap.", "Coordinates of k are in the reciprocal axes of the conventional cell.", "The remaining notes are on the crystal's structure and ground state.", "r²SCAN+U can choose the wrong magnetic order, or give one to a crystal that really has none."], "caution": "The crystal's structure or ground state is in some doubt; see the notes after the results.", "values": {"band_gap_eV": 4.55, "gap_type": "indirect", "valence_top_at": "zone-boundary point k = (0, 0.5, 1)", "conduction_bottom_at": "zone-boundary point k = (0, 0, 1.5)", "least_direct_gap_eV": 5.21, "least_direct_gap_at": "near k = (0.05, 0.14, 1.48)", "sizes_of_the_largest_moments_within_atomic_spheres_μB": {"Mn": 4.27}}, "structure": {"cell": {"a": 5.734, "c": 14.333}, "sites": [["Na", "3a", 0, 0, 0], ["Na", "3a", 0, 0, 0.5012], ["Mn", "3a", 0, 0, 0.716], ["Ge", "3a", 0, 0, 0.2179], ["F", "9b", 0.0661, 0.7073, 0.7877], ["F", "9b", 0.0549, 0.3871, 0.2858]], "relaxed_in": "r²SCAN+U (U = 1.7 eV on Mn)", "starting_structure": "a calculated one from the Alexandria database"}, "ground_state": {"method": "r²SCAN+U", "program": "dft", "energy_above_hull_meV_per_atom": 143, "band_gap_eV": 3.56, "magnetic_order": "ferromagnetic", "kind_of_order_is_decided_in_this_method": false}, "notes_on_the_results": {"notes": ["Both edges belong to the majority spin.", "The remaining notes are on the crystal's structure and ground state.", "The magnetic order is undecided, since the lowest states are too close to rank with confidence.", "The gap depends on the order: in r²SCAN+U and on the same k-points, another state, with opposed spins and no net moment, has a gap that is 0.43 eV wider."], "on_the_method": {"known_error": "We have no test on such salts of divalent manganese, and in our tests on ten ionic halides without moments, to which it gave 4 to 6 eV, HSE06 was 1.1 to 2.6 eV narrower than the measured band gap."}}, "run_times": {"this_property": ["HSE06 single point with band energies (10 atoms, 50 k-points, bands at 4 k-points, spin-polarised): 31 s on 16 vCPUs (Intel Xeon)."]}}